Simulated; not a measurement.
{"formula": "KPrSiSe4", "space_group": "P2_1", "property": "piezoelectric response", "method": {"name": "r²SCAN+rVV10, from the Berry phases and stresses of strained cells, the Born charges and the vibrations at Γ, at 0 K, with the response to a field in r²SCAN", "program": "our DFT code", "known_error": "In our tests of r²SCAN on three crystals like wurtzite, d₃₃ was 2 to 20% from the measured one, and a soft crystal's coefficients, or those whose electrons' and atoms' parts largely cancel, can be much further off; none of those tests used our PAW files with 4f in the core."}, "notes": ["The coefficients are the independent ones of one domain, in Voigt's notation, with x along a and y in the plane of a and b. e is for a held strain, and d for a free crystal. Both change sign in the inverted crystal.", "The remaining notes are on the crystal's structure and ground state.", "Pr is calculated as trivalent, with its 4f electrons held in the core, so their moment and levels are left out. Its PAW file is pslibrary's, regenerated with an added f projector that was set by agreement with VASP.", "The gap in r²SCAN+rVV10 is usually too narrow, but the 4f levels that are left out, above all Pr's and Tb's, can really lie inside a wide gap, and make the real one narrower still."], "values": {"largest_longitudinal_e_C_per_m2": 0.54, "largest_longitudinal_d_pC_per_N": 10.8, "largest_shear_d_pC_per_N": 12.8, "size_of_hydrostatic_d_pC_per_N": 6.1, "largest_longitudinal_g_mV_m_per_N": 98.9, "largest_thickness_coupling_k2_percent": 5.0, "largest_shear_thickness_coupling_k2_percent": 2.3, "largest_clamped_film_e31f_C_per_m2": 0.22, "largest_harvesting_figure_GPa": 0.59, "e_C_per_m2": {"e14": 0.0, "e16": -0.04, "e21": 0.11, "e22": 0.54, "e23": -0.07, "e25": -0.01, "e34": -0.04, "e36": 0.04}, "d_pC_per_N": {"d14": -0.3, "d16": -2.5, "d21": 0.1, "d22": 10.8, "d23": -4.8, "d25": -0.5, "d34": -3.8, "d36": 2.5}, "elastic_constants_GPa": {"C11": 58.3, "C12": 15.1, "C13": 13.6, "C22": 54.9, "C23": 10.3, "C33": 37.1, "C44": 10.6, "C55": 14.1, "C66": 14.0, "C15": -9.6, "C25": 0.7, "C35": 1.7, "C46": -0.4}}, "structure": {"cell": {"a": 6.778, "b": 6.969, "c": 8.874, "beta": 107.9}, "sites": [["K", "2a", 0.2337, 0, 0.4348], ["Pr", "2a", 0.2706, 0.009, 0.9478], ["Si", "2a", 0.2851, 0.4796, 0.1865], ["Se", "2a", 0.0895, 0.478, 0.3492], ["Se", "2a", 0.093, 0.4382, 0.9287], ["Se", "2a", 0.4751, 0.7402, 0.7631], ["Se", "2a", 0.4856, 0.7476, 0.2229]], "relaxed_in": "r²SCAN+rVV10", "starting_structure": "a calculated one from the Materials Project"}, "ground_state": {"method": "r²SCAN+rVV10", "program": "our DFT code", "energy_above_hull_meV_per_atom": 0, "magnetic_order_without_4f_moments": "none"}, "notes_on_the_results": {"notes": ["The longitudinal e is largest in size along b, at +0.54 C/m². Of that, −0.11 comes from the electrons with the atoms held, and +0.65 from the atoms' shifts.", "A plate's most nearly longitudinal thickness vibration has a coupling k² of up to 5.0%, with the plate's normal along b. Along it, the static permittivity with the cell held is 11.6, and the stiffness against stretching is 55 GPa. A shear thickness vibration's k² is up to 2.3%, with the normal along (x, y, z) = (0.13, 0.71, 0.69). Its motion is along (x, y, z) = (0.18, −0.54, 0.82), with an e of 0.18 C/m² in size and a stiffness at zero field of 17.2 GPa. The static permittivity along that normal is 9.3.", "In a film that its substrate holds in the plane, the transverse coefficient e₃₁,f, which is the charge on its faces for a stretch in the plane, is up to 0.22 C/m² in size, with the film's normal along (x, y, z) = (−0.63, 0.49, 0.61). With that normal, e₃₁,f is +0.22 C/m² for a stretch along (x, y, z) = (0.47, 0.86, −0.21), against −0.01 for one across that. Of the +0.22, −0.07 comes from the electrons with the atoms held, and +0.29 from the atoms' shifts. The harvesting figure e₃₁,f²/ε is up to 0.59 GPa, with the normal along (x, y, z) = (−0.33, 0.42, 0.85), where e₃₁,f is 0.21 C/m² in size and the film's relative permittivity is 8.2.", "In size, the largest longitudinal d is 10.8 pC/N, along b. The largest voltage coefficient g of a plate with electrodes on its faces, which is d over the free crystal's permittivity, both along its normal, is 98.9 mV m/N, along b. The largest shear coefficient of any cut is 12.8 pC/N in size, with the field along (x, y, z) = (0.00, 0.84, 0.55), and the shear in a plane that contains the field. The hydrostatic coefficient, which is the polarisation that an equal pressure on all sides gives, is 6.1 pC/N in size. For a field along the polar axis, in whichever sense gives the larger result, the least of the three principal strain coefficients is −4.8 pC/N."]}, "run_times": {"this_property": ["Our DFT code, r²SCAN+rVV10 finite-difference Γ-point phonons with their ground state (14 atoms, 40 k-points): 24 min on 16 vCPUs (AMD EPYC).", "Our DFT code, r²SCAN DFPT permittivity and Born charges with their ground state (14 atoms, 40 k-points, 192-point k-mesh for the field's response in a reduced basis): 6.3 min on 16 vCPUs (AMD EPYC).", "Our DFT code, r²SCAN+rVV10 single point with Berry-phase polarisation, 5 runs (14 atoms, 48 k-points): 35 to 36 s each on 4 vCPUs (AMD EPYC), summing to 3.0 min.", "Our DFT code, r²SCAN+rVV10 single point with Berry-phase polarisation, 4 runs (14 atoms, 48 k-points): 8 to 18 s each on 16 vCPUs (AMD EPYC), summing to 57 s.", "Together these used 8.6 vCPU-hours."]}}